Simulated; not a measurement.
{"title": "Diffusion of Ge through NbC, by C vacancies", "series": ["Ge in conducting carbides, on a non-metal's site", "Guests in NbC, on the C site"], "method": "Plane-wave PAW DFT in our DFT code, in a neutral periodic cell of the ideal crystal, of fixed size, at 0 K, with no zero-point energy or spin–orbit coupling. The learned potential PET-OMat-S 1.0 proposed starting structures, and gives none of the values. r²SCAN relaxed them with quicker settings: a 2×2×2 k-mesh, a smearing of 0.2 eV, coarser grids, larger cores for a host's late metals, and plane waves that fade out around 390 eV. r²SCAN's energies are single points at those structures, on a 5×5×5 mesh (interpolated from a coarser one) with that cutoff at 390 eV and a search for lower electronic and magnetic states, and are extrapolated from a smearing of 0.1 eV to none. PBEsol, RPBE and optB86b-vdW gave single points on the coarse mesh, with spin only where r²SCAN has moments and with those structures stretched to each one's own lattice, and take r²SCAN's correction for the mesh.", "search": "The potential found 9 forms and tried 106 paths between them. r²SCAN then made 10 relaxations, screened the saddles that could matter by single points, and made 2 climbing-image elastic bands, from bent starts. No saddle's vibrations were calculated. The search allows one vacancy, within 5.8 Å of the guest, and at most one host atom on a wrong site, so it leaves out clusters of vacancies. This is diffusion through the perfect lattice, while in a real film grain boundaries are often much faster.", "definitions": "The migration barrier is the highest saddle of the lowest path found on which the guest can travel without end, over the defect's lowest form. The pair has to travel as a whole, so the vacancy must also get round the guest, or leave it and come back. A binding energy is positive where the two attract. The activation energies are the highest saddle over the lone guest on its site, with and without the cost of making the vacancy, and hold at low temperature while few guests are paired. But where a vacancy costs less than the binding energy, most guests on these sites are paired in equilibrium, so the one with equilibrium vacancies counts from the pair, and equals the migration barrier. Clusters aren't allowed for. A guest that prefers another sort of site has to pay that difference too. A removed host atom goes to a reservoir at either of two limits. Each is where the host meets that pure element (body-centred cubic Nb; diamond) or, if that comes first, where the other element's vacancies cost nothing. Each method has its own limits, which are named as in r²SCAN. These are outer bounds, which ignore antisites, the host's other compounds and any that the guest would form. A relaxation volume is by how much the defect would swell a free crystal, and directions are on the conventional cell's three axes.", "known_errors": "Against measurements, the main method's activation energies with equilibrium vacancies, taken at a pure element's chemical potential or midway between the two and not at these records' narrower limits, were 51% off on average (2.25 eV, and at worst 101% too high, for Mo in MoSi₂) for 10 cases in TiC, ZrC, NbC, NiAl, MoSi₂, TiSi₂, CoSi₂ and TiN, and 9 were too high. That misses our mark for the values. The other functionals erred alike. The cell's size and the search's limits explain a part. The rest, which wasn't tested, is probably that real samples are off stoichiometry, and diffuse by clusters of defects or along boundaries. So diffusion in a real film may be many decades faster. The barrier wasn't checked apart from the other terms. In tests, a final mesh 1.6 times as dense moved 9 barriers by 0.01 eV on average (0.4% of their size, and 0.03 eV at most), and 21 vacancies' formation energies by 0.03 eV on average (1.4% of their size, and 0.13 eV at most). Cells of twice the size moved 14 barriers by 0.09 eV on average (3.0% of their size, and 0.39 eV at most), and 12 vacancies' formation energies by 0.07 eV on average (2.3% of their size, and 0.29 eV at most). VASP in our DFT code's place moved 7 barriers by 0.01 eV on average (0.3% of their size, and 0.02 eV at most), and 4 vacancies' formation energies by 0.01 eV on average (0.3% of their size, and 0.02 eV at most). The search can miss a lower path or form. Of 53 routes that a test searched again, twice as hard and with other potentials, 4 ended with a saddle or a resting form over 0.1 eV lower, and 2 with one that much higher, by up to 23% of the barrier. Binding energies are less sure in proportion. The denser mesh moved 7 of them by 0.03 eV on average (9% of their size, and 0.06 eV at most), and the larger cells moved 10 by 0.04 eV (10%, and 0.14 eV at most).", "host": {"name": "NbC", "structure": "rock salt", "space_group": "Fm-3m (225)", "r²SCAN lattice constants, Å": [4.482, 4.482, 4.482], "r²SCAN bulk modulus, GPa": 311, "supercell": "128 sites, at least 12.68 Å from their images", "formation energy, eV per atom": {"r²SCAN": -0.69, "PBEsol": -0.63, "RPBE": -0.61, "optB86b-vdW": -0.65}, "r²SCAN mean Bader charges, e": {"Nb": 1.85, "C": -1.85}}, "values": {"migration barrier, eV": {"r²SCAN": 3.26, "PBEsol": 3.27, "RPBE": 3.03, "optB86b-vdW": 3.24}, "binding energy of the lowest pair, eV": {"r²SCAN": -0.03, "PBEsol": -0.02, "RPBE": -0.02, "optB86b-vdW": -0.02}, "activation energy at a fixed concentration of vacancies, eV": {"r²SCAN": 3.29, "PBEsol": 3.29, "RPBE": 3.05, "optB86b-vdW": 3.26}, "r²SCAN binding energy of a pair 5.49 Å apart, eV": -0.03, "the path's highest hop that moves the guest": {"in which": "the guest moves 3.04 Å", "its top over the lowest pair, eV": {"r²SCAN": 3.26, "PBEsol": 3.27, "RPBE": 3.03, "optB86b-vdW": 3.24}}, "directions": "That barrier is for travel in all three dimensions."}, "rates": {"about": "Each is log₁₀ of a rate in s⁻¹, as ν exp(−E/kT) with that functional's energy. ν is 4.6 THz, the frequency in a sine-shaped well of the limiting hop's r²SCAN height, length and mass. That leaves out the entropy and the number of equivalent hops, which can add two or more decades, and an error of 0.1 eV is 0.75 decades at 400 °C.", "one pair's passages over the highest saddle": {"100 °C": {"r²SCAN": -31.4, "PBEsol": -31.5, "RPBE": -28.3, "optB86b-vdW": -31.1}, "400 °C": {"r²SCAN": -11.7, "PBEsol": -11.8, "RPBE": -10.0, "optB86b-vdW": -11.6}, "800 °C": {"r²SCAN": -2.6, "PBEsol": -2.7, "RPBE": -1.6, "optB86b-vdW": -2.6}}}, "the lowest form, in r²SCAN": {"form": "The guest is on a site of C, 0.01 Å from its centre. Empty site: C (5.5 Å from the guest).", "guest's nearest atoms' distances, Å": {"Nb": [2.44, 2.44, 2.44, 2.45, 2.45, 2.45], "C": [3.17]}, "guest's Bader charge, e": -1.01, "guest's Bader volume, Å³": 16.2, "guest's moment, μB": 0.0, "relaxation volume, Å³": 12.0, "atoms around the guest (x y z from it, Å)": "Nb 0.01 -2.44 0.01; Nb -2.44 0.01 0.01; Nb 0.03 0.03 -2.44; Nb -0.01 2.45 0.00; Nb 2.45 -0.01 0.00; Nb 0.04 0.04 2.45; C -2.24 -2.24 0.00; C -2.24 0.00 2.25; C 0.00 -2.25 -2.25; C 0.00 -2.24 2.25; C -2.25 0.00 -2.25; C -2.25 2.26 0.00; C 2.25 2.25 0.01; C 2.26 -2.25 0.00; C 0.00 2.26 -2.25; C 2.26 0.00 -2.25; C 0.02 2.26 2.26; C 2.26 0.02 2.26"}, "the highest saddle, in r²SCAN": {"on a hop in which": "the guest moves 3.04 Å", "guest's nearest atoms' distances, Å": {"Nb": [2.23, 2.23, 2.67, 2.67], "C": [2.59, 2.6]}, "guest's Bader charge, e": -0.7, "guest's Bader volume, Å³": 18.0, "guest's moment, μB": 0.0, "relaxation volume, Å³": 16.3, "atoms around the guest (x y z from it, Å)": "Nb -1.56 -1.56 -0.31; Nb 1.56 1.56 -0.33; C 1.17 1.17 1.99; C -1.18 -1.18 2.00; Nb 1.14 -1.15 2.12; Nb -1.15 1.14 2.12; Nb 1.10 -1.11 -2.51; Nb -1.11 1.10 -2.51; C -1.18 -1.18 -2.47; C 1.17 1.17 -2.47"}, "path": {"about": "Energies here are r²SCAN's with the quicker settings, over form A, which is the lowest with the final ones. These hops can be repeated without end, and each round advances the guest by 1.58 Å along [1 0 -1] on average.", "forms": {"A": {"energy, eV": 0.0, "form": "The guest is on a site of C, 0.01 Å from its centre. Empty site: C (5.5 Å from the guest)."}, "B": {"energy, eV": 0.09, "form": "The guest is on a site of C, 0.07 Å from its centre. Empty site: C (3.1 Å from the guest)."}, "C": {"energy, eV": 2.54, "form": "The guest is on a site of C, 0.05 Å from its centre. Empty or shared sites: C (3.1 Å from the guest), C (3.1 Å from the guest). An atom of C lies off the sites, 1.9 Å from the guest."}}, "hops": [{"from": "B", "to": "C", "in which": "an atom of C moves 1.88 Å", "top, eV": 2.71}, {"from": "C", "to": "B", "in which": "an atom of C moves 1.88 Å", "top, eV": 2.71}, {"from": "B", "to": "B", "in which": "the guest moves 3.04 Å", "top, eV": 3.15}]}, "notes_on_the_results": {"doubts": ["In PBEsol and RPBE, unlike r²SCAN, this ideal crystal would gain by forming vacancies or its elements at any chemical potentials, so they have no values at the limits. In PBEsol that may come only from a slight distortion of the perfect supercell."]}, "run_times": ["r²SCAN relaxation of the perfect supercell, in our DFT code (128 atoms): 99 s on 16 vCPUs (AMD EPYC).", "r²SCAN single points at the full cutoff, on the fine mesh with a search for lower electronic states, and on the coarse mesh, in our DFT code, 2 runs (127 to 128 atoms): 658 to 703 s each on 16 vCPUs (AMD EPYC).", "single points in PBEsol, RPBE, optB86b-vdW, in our DFT code, 2 runs (127 to 128 atoms): 95 to 96 s each on 8 vCPUs (AMD EPYC).", "relaxations of a reference crystal or molecule in each functional, in our DFT code, 8 runs (1 to 8 atoms): 4 to 17 s each on 8 vCPUs (AMD EPYC).", "a search for forms and paths with the learned potential PET-OMat-S 1.0, which only proposes structures (127 atoms): 1,248 s on 8 vCPUs (Intel Xeon).", "a stretch of the search for the lowest path, which is many r²SCAN relaxations and elastic bands, in our DFT code (127 atoms): 73 s on one H100.", "r²SCAN single points at the full cutoff, on the fine mesh with a search for lower electronic states, and on the coarse mesh, in our DFT code, 4 runs (127 to 128 atoms): 28 to 36 s each on one H100.", "single points in PBEsol, RPBE, optB86b-vdW, in our DFT code, 2 runs (127 to 128 atoms): 11 to 17 s each on one H100.", "a search for single sites' forms with the learned potential PET-OMat-S 1.0, which only proposes structures, 2 runs (127 to 128 atoms): 54 to 370 s each on 4 vCPUs (AMD EPYC, Intel Xeon).", "r²SCAN relaxations of one site, in our DFT code, 2 runs (127 to 128 atoms): 92 to 172 s each on 8 vCPUs (AMD EPYC, AMD EPYC 9755)."]}